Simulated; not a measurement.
{"material": "amorphous Si₀.₈Y₀.₂O₁.₆₃N₀.₁₈ on GaN", "family": "amorphous insulators on GaN and silicon carbide", "design": {"channel": "GaN", "host": "Si", "guest": "Y", "share": 0.2, "nitrogen": 0.1}, "what": "one cell of amorphous Si₀.₈Y₀.₂O₁.₆₃N₀.₁₈", "formula": "Y8N8O64Si32", "method": "Quenched from the melt with the learned potential PET-MAD, which also gave the vibrations, and relaxed with its cell in r²SCAN (our DFT code). The gap with vibrations is from one snapshot, so its difference from the gap at rest is noisy. A gap is at Γ. It passes over one filled level for every 20 anions, and up to as many empty ones that are spread over fewer than ten atoms. The optical permittivity is from r²SCAN in VASP.", "check_against_measurements": {"summary": "Barriers for holes were compared with 18 photoemission values from three groups, mostly of simple oxides on GaN. A change of insulator within one group's values was 0.63 eV off, against 1.03 eV for predicting no change, but among the metal oxides alone it was hardly better than predicting no change. Barriers for electrons failed the same check (1.6 eV off, no better than no change), and oxynitrides, the interface's own dipole and the other properties are unchecked.", "properties": {"barrier for holes": {"bar": "missed, with an error in a change of 0.63 eV, where 0.5 was allowed and predicting no change gives 1.03", "least_change_taken_as_resolved": "0.65 eV"}}, "failed": {"barrier for electrons": "an error in a change of 1.63 eV, against a bar of 0.50 and 1.60 for predicting no change"}}, "known_limit": "Against 12 measured cases on GaN and SiC, ten of this method's conduction edges were within about 0.8 eV, as often high as low. MgO's was about 3 eV too low, and that of an oxide of Al and Ti 1.5 eV too high. So a change in the barrier for electrons between insulators was no better than predicting none.", "caveats": ["By our own rule, a cell is partly crystallised if its cations' strongest Bragg peak is over half a perfect crystal's. Glassy ones have 0.15 to 0.4 of it, and some lie between.", "The hybrid's gaps of these glasses can miss those of real films by about 2 eV either way. Silica's is 9.9 eV against a measured 8.9 (Afanas'ev and Stesmans, 2000), and MgO's barriers on GaN are 2.3 eV for holes and 0.1 for electrons, against a measured 1.2 and 2.8 (Supardan and colleagues, 2019)."], "quench_ps": 14.1, "partly_crystallised": false, "density_g_cm3": 2.792, "optical_permittivity_zz": 2.528, "gap_ev": {"r2scan": 4.639, "hse06": 5.628, "dielectric_dependent_pbe0": 7.717, "dielectric_dependent_pbe0_with_vibrations": 7.173}, "cations": {"Si": {"anions_around": 4.0, "median_bond_angstrom": 1.636}, "Y": {"anions_around": 6.25, "median_bond_angstrom": 2.34}}, "largest_force_left_ev_angstrom": 0.026, "structure_from_learned_potential": {"lattice_angstrom": [[11.823, 0.0, 0.0], [0.0, 11.823, 0.0], [0.0, 0.0, 11.823]], "sites_fractional": [["N", 0.8235, 0.5196, 0.3562], ["O", 0.8789, 0.9736, 0.1805], ["O", 0.9602, 0.6469, 0.4401], ["Si", 0.0925, 0.7036, 0.0345], ["Si", 0.3773, 0.1001, 0.9689], ["O", 0.4832, 0.3345, 0.1382], ["N", 0.9159, 0.8987, 0.4788], ["Si", 0.1573, 0.751, 0.7765], ["Si", 0.5676, 0.9801, 0.3517], ["O", 0.171, 0.0977, 0.7376], ["Si", 0.0694, 0.457, 0.9986], ["O", 0.2265, 0.6366, 0.755], ["O", 0.7772, 0.3412, 0.4944], ["Si", 0.2514, 0.1943, 0.365], ["Si", 0.7721, 0.8736, 0.4831], ["Si", 0.6854, 0.3128, 0.5914], ["Y", 0.0905, 0.7912, 0.5068], ["O", 0.2271, 0.8701, 0.7535], ["Si", 0.5282, 0.5587, 0.4549], ["O", 0.4906, 0.2031, 0.7637], ["O", 0.1972, 0.4814, 0.508], ["O", 0.5692, 0.6029, 0.577], ["Y", 0.3596, 0.7487, 0.2382], ["Si", 0.9749, 0.9148, 0.0906], ["O", 0.0506, 0.5338, 0.2655], ["O", 0.9589, 0.0917, 0.3607], ["O", 0.0251, 0.5853, 0.0055], ["Si", 0.8171, 0.6364, 0.4472], ["O", 0.2452, 0.685, 0.4202], ["O", 0.5375, 0.3492, 0.915], ["O", 0.1292, 0.2298, 0.0837], ["O", 0.9691, 0.204, 0.7129], ["O", 0.736, 0.2281, 0.6931], ["O", 0.3687, 0.397, 0.7702], ["O", 0.748, 0.8245, 0.8363], ["Y", 0.7269, 0.1467, 0.1717], ["Si", 0.9749, 0.0667, 0.2288], ["O", 0.9463, 0.9501, 0.9613], ["O", 0.2699, 0.5155, 0.2864], ["O", 0.4014, 0.5109, 0.4619], ["O", 0.9291, 0.1868, 0.1707], ["Si", 0.3276, 0.9996, 0.5033], ["O", 0.9936, 0.7825, 0.0938], ["O", 0.8439, 0.0962, 0.5629], ["N", 0.5806, 0.1043, 0.2844], ["O", 0.35, 0.2369, 0.9349], ["Y", 0.5278, 0.0956, 0.6177], ["Si", 0.5873, 0.6292, 0.0922], ["O", 0.2316, 0.9131, 0.4765], ["O", 0.5653, 0.7905, 0.7636], ["Y", 0.5262, 0.2736, 0.3257], ["O", 0.4618, 0.9892, 0.4607], ["O", 0.289, 0.9047, 0.1965], ["O", 0.301, 0.0926, 0.0844], ["O", 0.7867, 0.5959, 0.5755], ["Si", 0.999, 0.2419, 0.0591], ["Si", 0.8497, 0.147, 0.6891], ["N", 0.1923, 0.6785, 0.1354], ["Si", 0.7396, 0.4055, 0.3769], ["O", 0.6875, 0.607, 0.779], ["N", 0.7407, 0.7503, 0.4051], ["Si", 0.581, 0.3678, 0.0481], ["O", 0.0608, 0.082, 0.5519], ["O", 0.3057, 0.1352, 0.4761], ["O", 0.3545, 0.0113, 0.6435], ["O", 0.6246, 0.009, 0.743], ["O", 0.124, 0.7603, 0.9127], ["O", 0.6219, 0.6944, 0.9753], ["O", 0.509, 0.0883, 0.988], ["O", 0.6821, 0.9703, 0.4377], ["Si", 0.1702, 0.5549, 0.1964], ["Si", 0.6533, 0.7212, 0.8485], ["Si", 0.2767, 0.554, 0.421], ["Si", 0.6772, 0.5614, 0.6518], ["O", 0.6081, 0.455, 0.4057], ["O", 0.6694, 0.6763, 0.1945], ["Si", 0.9465, 0.0368, 0.4881], ["Y", 0.2082, 0.4601, 0.7306], ["O", 0.3432, 0.2649, 0.2943], ["Si", 0.1202, 0.3637, 0.4966], ["O", 0.2053, 0.0965, 0.2848], ["Si", 0.6698, 0.8803, 0.7342], ["O", 0.9679, 0.3745, 0.0436], ["O", 0.1733, 0.4517, 0.1001], ["O", 0.0627, 0.759, 0.6771], ["Si", 0.8743, 0.0602, 0.929], ["Y", 0.6379, 0.1576, 0.8868], ["O", 0.7288, 0.8558, 0.6139], ["Si", 0.0913, 0.1742, 0.6538], ["O", 0.6801, 0.2725, 0.0453], ["N", 0.0781, 0.999, 0.1511], ["O", 0.3313, 0.0216, 0.8689], ["O", 0.1237, 0.4187, 0.8833], ["O", 0.4589, 0.6516, 0.1235], ["O", 0.1524, 0.2836, 0.3904], ["O", 0.5794, 0.2504, 0.5304], ["Si", 0.2645, 0.9983, 0.7529], ["O", 0.9494, 0.1727, 0.9513], ["O", 0.7131, 0.3132, 0.2814], ["O", 0.8315, 0.0635, 0.7972], ["Si", 0.2211, 0.0159, 0.1741], ["Si", 0.4315, 0.303, 0.8375], ["Si", 0.6271, 0.7444, 0.3074], ["O", 0.0004, 0.4184, 0.4548], ["O", 0.5269, 0.6583, 0.363], ["O", 0.7578, 0.067, 0.9992], ["Y", 0.2917, 0.3001, 0.1147], ["O", 0.6204, 0.4962, 0.0687], ["N", 0.1402, 0.3021, 0.6196], ["N", 0.5472, 0.8577, 0.2843], ["O", 0.6601, 0.4258, 0.6626], ["Si", 0.9684, 0.521, 0.3712]]}, "structure_after_r2scan": {"lattice_angstrom": [[11.825, 0.03, 0.099], [0.03, 11.957, -0.203], [0.099, -0.203, 11.556]], "sites_fractional": [["N", 0.8213, 0.5162, 0.3564], ["O", 0.8807, 0.9826, 0.1746], ["O", 0.9564, 0.6431, 0.4452], ["Si", 0.0895, 0.7026, 0.036], ["Si", 0.3784, 0.1083, 0.9729], ["O", 0.4849, 0.3401, 0.1489], ["N", 0.9185, 0.9025, 0.4737], ["Si", 0.1593, 0.7536, 0.7731], ["Si", 0.5701, 0.9783, 0.3531], ["O", 0.1726, 0.1064, 0.7398], ["Si", 0.063, 0.4603, 0.9847], ["O", 0.2369, 0.646, 0.7429], ["O", 0.7779, 0.3427, 0.4999], ["Si", 0.2497, 0.1845, 0.37], ["Si", 0.7754, 0.8752, 0.4862], ["Si", 0.6862, 0.3116, 0.5985], ["Y", 0.089, 0.7905, 0.5013], ["O", 0.2153, 0.8794, 0.7575], ["Si", 0.5249, 0.5543, 0.458], ["O", 0.4892, 0.2018, 0.7637], ["O", 0.195, 0.4778, 0.497], ["O", 0.5529, 0.5906, 0.5898], ["Y", 0.3522, 0.7556, 0.239], ["Si", 0.9771, 0.9182, 0.0835], ["O", 0.0475, 0.5283, 0.2623], ["O", 0.9652, 0.0956, 0.3582], ["O", 0.0179, 0.587, 0.0075], ["Si", 0.8123, 0.635, 0.4493], ["O", 0.2467, 0.6735, 0.4027], ["O", 0.5372, 0.3472, 0.9186], ["O", 0.1327, 0.2377, 0.0958], ["O", 0.9704, 0.2152, 0.7102], ["O", 0.7388, 0.2292, 0.6999], ["O", 0.3685, 0.397, 0.7751], ["O", 0.7435, 0.8263, 0.8492], ["Y", 0.7312, 0.1469, 0.171], ["Si", 0.9781, 0.0744, 0.2222], ["O", 0.9475, 0.9452, 0.9514], ["O", 0.2628, 0.4933, 0.271], ["O", 0.3998, 0.503, 0.4474], ["O", 0.9311, 0.1932, 0.1691], ["Si", 0.326, 0.9976, 0.5049], ["O", 0.9937, 0.7881, 0.0961], ["O", 0.846, 0.1035, 0.5556], ["N", 0.5882, 0.0997, 0.2874], ["O", 0.3489, 0.2425, 0.9413], ["Y", 0.5334, 0.0889, 0.6177], ["Si", 0.5821, 0.6273, 0.0967], ["O", 0.2388, 0.9039, 0.4705], ["O", 0.5657, 0.7974, 0.7649], ["Y", 0.5285, 0.2671, 0.3336], ["O", 0.4597, 0.9948, 0.4584], ["O", 0.2885, 0.9009, 0.1682], ["O", 0.3038, 0.1023, 0.0923], ["O", 0.7727, 0.5941, 0.5766], ["Si", 0.0059, 0.2439, 0.0571], ["Si", 0.8549, 0.1517, 0.6863], ["N", 0.1869, 0.6763, 0.1388], ["Si", 0.7397, 0.403, 0.3808], ["O", 0.679, 0.6109, 0.7867], ["N", 0.7429, 0.7512, 0.4077], ["Si", 0.5816, 0.3696, 0.0535], ["O", 0.0634, 0.0809, 0.5533], ["O", 0.295, 0.1309, 0.4875], ["O", 0.3546, 0.0068, 0.6467], ["O", 0.6303, 0.0112, 0.7488], ["O", 0.1246, 0.7549, 0.9124], ["O", 0.604, 0.7007, 0.9819], ["O", 0.5101, 0.0959, 0.9891], ["O", 0.6774, 0.9677, 0.4501], ["Si", 0.1648, 0.5506, 0.1878], ["Si", 0.6452, 0.7274, 0.8553], ["Si", 0.276, 0.5432, 0.4061], ["Si", 0.6666, 0.5578, 0.659], ["O", 0.6081, 0.4509, 0.4111], ["O", 0.6682, 0.6731, 0.1969], ["Si", 0.9504, 0.0389, 0.4844], ["Y", 0.2175, 0.4685, 0.7194], ["O", 0.3467, 0.2529, 0.3047], ["Si", 0.1177, 0.3605, 0.4906], ["O", 0.2112, 0.0792, 0.2929], ["Si", 0.6744, 0.8829, 0.7422], ["O", 0.9694, 0.3715, 0.031], ["O", 0.1707, 0.4545, 0.0805], ["O", 0.0637, 0.7562, 0.6732], ["Si", 0.8844, 0.0596, 0.9208], ["Y", 0.6398, 0.1644, 0.8875], ["O", 0.742, 0.8567, 0.6224], ["Si", 0.0947, 0.1799, 0.6534], ["O", 0.6806, 0.2751, 0.049], ["N", 0.0806, 0.0048, 0.1412], ["O", 0.3282, 0.0267, 0.8742], ["O", 0.1105, 0.432, 0.8595], ["O", 0.4537, 0.6414, 0.138], ["O", 0.148, 0.2751, 0.3821], ["O", 0.5828, 0.2458, 0.5358], ["Si", 0.2609, 0.0036, 0.7568], ["O", 0.9684, 0.1637, 0.948], ["O", 0.715, 0.3076, 0.2846], ["O", 0.8471, 0.0594, 0.7853], ["Si", 0.2236, 0.0153, 0.167], ["Si", 0.4303, 0.3034, 0.8406], ["Si", 0.6259, 0.7429, 0.3135], ["O", 0.9979, 0.4159, 0.4527], ["O", 0.5324, 0.6577, 0.3756], ["O", 0.7666, 0.0763, 0.9906], ["Y", 0.2924, 0.3129, 0.1308], ["O", 0.6203, 0.4979, 0.0659], ["N", 0.1453, 0.3037, 0.6144], ["N", 0.5463, 0.8542, 0.2891], ["O", 0.6575, 0.4238, 0.6738], ["Si", 0.9652, 0.5176, 0.3717]]}, "run_times": ["r²SCAN and HSE06 on the channel's crystal in our DFT code (4 atoms): 11 s on 16 vCPUs (Intel Xeon).", "melt, quench and vibrations of the glass with PET-MAD, 6 runs (112 atoms): 1,981 to 2,638 s each on 4 vCPUs (AMD EPYC).", "r²SCAN relaxation of the glass in our DFT code, 6 runs (112 atoms): 280 to 476 s each on 16 vCPUs (Intel Xeon).", "levels of the glass in our DFT code, once with HSE06 and twice with dielectric-dependent PBE0, 6 runs (112 atoms): 243 to 401 s each on 16 vCPUs (Intel Xeon).", "melt and quench of the insulator on the channel with PET-MAD, 10 runs (303 atoms): 798 to 1,697 s each on 16 vCPUs (AMD EPYC, Intel Xeon).", "r²SCAN relaxation of the stack in our DFT code, 10 runs (393 atoms): 479 to 1,305 s each on 16 vCPUs (Intel Xeon)."]}